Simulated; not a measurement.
{"formula": "Bi2Ir2O7", "space_group": "Fd-3m", "property": "pair of antisites", "of": {"defect": "Bi and Ir on each other's sites", "charge": 0}, "method": {"name": "r²SCAN supercell, relaxed in a fixed cell", "program": "dft", "known_error": "It wasn't checked against measurement; in seven tests a larger cell changed it by up to 0.34 eV, and may change it by more where the two atoms aren't neighbours or leave their sites."}, "notes": ["Two nearby atoms of unlike elements, from among Bi and Ir, were exchanged in a supercell of 88 atoms that repeats every 10.3 Å, and all atoms were relaxed in the fixed cell.", "The values leave out spin–orbit coupling."], "values": {"energy_to_exchange_two_nearby_atoms_eV": 2.7}, "structure": {"origin_choice": 2, "cell": {"a": 10.333}, "sites": [["Bi", "16c", 0, 0, 0], ["Ir", "16d", 0.5, 0.5, 0.5], ["O", "8a", 0.125, 0.125, 0.125], ["O", "48f", 0.4191, 0.125, 0.125]], "relaxed_in": "r²SCAN", "starting_structure": "a calculated one from the Materials Project"}, "ground_state": {"method": "r²SCAN", "program": "dft", "energy_above_hull_meV_per_atom": 0, "magnetic_order": "none"}, "notes_on_the_results": {"notes": ["The pair is Bi–Ir (3.65 Å), whose exchange takes 2.70 eV.", "The mean distance to the atoms that were nearest to each site goes from 2.24 to 1.98 Å with Ir on Bi's site (2 O) and from 2.01 to 2.26 Å with Bi on Ir's site (6 O). The distances that shorten by 0.4 Å or more, to under 3.6 Å, are 2 Ir–O from 2.53 to 2.10 Å, 4 O–O from 3.68 to 3.08 Å and 2 O–O from 4.30 to 3.40 Å. Besides, 2 O move by 0.6 Å.", "A learned potential (PET-OMat) gave DFT its first guess, and found no other low minimum by pushing the atoms around this pair, leaving aside any in which it goes back."]}, "run_times": {"this_property": ["The learned potential PET-OMat, relaxations of a supercell with an antisite pair (88 atoms, 1 defect position): 56 s on 16 vCPUs (AMD EPYC).", "r²SCAN relaxation in a fixed cell, 2 runs (88 atoms, 3×3×3 k-mesh, 6 steps): 1.9 to 2.4 min each on 16 vCPUs (AMD EPYC).", "r²SCAN single point, 4 runs: from 7 s (22 atoms, 8×8×8 k-mesh) to 4.6 min (88 atoms, 128 k-points) on 16 vCPUs (AMD EPYC), summing to 9.9 min.", "r²SCAN single point (22 atoms, 108 k-points): 8 s on 4 vCPUs (AMD EPYC).", "Together these used 4.0 vCPU-hours.", "Its runs, timed or not, include those on the perfect crystal."]}}